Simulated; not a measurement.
{"formula": "SrGa2I8", "space_group": "C2/m", "property": "band gap", "method": {"name": "HSE06, without phonons or spin–orbit coupling, but for the values that name the coupling", "program": "dft", "known_error": "In our tests on 31 oxides and halides of Zn, Cd, Ga, In, Ge, Sn or Sb, HSE06's gap was nearly always narrower than the measured one, by 0.55 eV on average."}, "notes": ["The change that spin–orbit coupling makes to the gap is from HSE06 made self-consistent with it.", "Coordinates of k are in the reciprocal axes of the conventional cell."], "caution": "The crystal's structure or ground state is in some doubt; see the notes after the results.", "structure": {"cell": {"a": 14.145, "b": 9.917, "c": 7.195, "beta": 99.68}, "sites": [["Sr", "2a", 0, 0, 0], ["Ga", "4i", 0.2009, 0, 0.6623], ["I", "4i", 0.198, 0, 0.3026], ["I", "4i", 0.3761, 0, 0.8089], ["I", "8j", 0.1093, 0.2086, 0.7539]], "relaxed_in": "r²SCAN+rVV10", "starting_structure": "a calculated one from the Open Quantum Materials Database"}, "values": {"band_gap_eV": 3.26, "gap_type": "indirect", "valence_top_at": "zone-boundary point k = (0.5, 0.5, −0.5)", "conduction_bottom_at": "zone-boundary point k = (0, 0, 0.5)", "least_direct_gap_eV": 3.31, "least_direct_gap_at": "zone-boundary point k = (0, 0, 0.5)", "band_gap_with_spin_orbit_eV": 2.94, "least_direct_gap_with_spin_orbit_eV": 2.99}, "ground_state": {"method": "r²SCAN+rVV10", "program": "dft", "energy_above_hull_meV_per_atom": 24, "band_gap_eV": 2.61, "band_gap_with_spin_orbit_eV": 2.36, "magnetic_order": "none"}, "notes_on_the_results": {"notes": ["The remaining notes are on the crystal's structure and ground state.", "The crystal lies 24 meV per atom above another structure of this formula, one built by analogy with a form of SrAl₂Cl₈, in space group P2/c."]}, "run_times": {"this_property": ["HSE06 single point with band energies (11 atoms, 30 k-points, bands at 5 k-points): 36 s on 32 vCPUs (Intel Xeon).", "HSE06 single point with band energies (11 atoms, 9 k-points, bands at 2 k-points): 19 s on 16 vCPUs (Intel Xeon).", "HSE06+SOC single point with band energies (11 atoms, 9 k-points, bands at 2 k-points): 96 s on 32 vCPUs (Intel Xeon).", "Together these used 75 vCPU-minutes."]}}